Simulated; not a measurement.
{"formula": "Sc2AuAl2", "space_group": "P4/mbm", "property": "orbital make-up of the electronic states", "method": {"name": "r²SCAN, with Löwdin's projections of the states", "program": "our DFT code", "known_error": "In our tests on 61 crystals, our DFT code and VASP agreed within 0.05 eV on a centre and 1 point on a share nine times in ten, but another choice of orbitals often changes a share by 10 to 60% of itself, and typically moves a centre by 0.1 eV, or by 0.3 for an early metal's d and 0.7 for a metal's p."}, "notes": ["Our DFT code projects the states on free atoms' orbitals, made orthogonal by Löwdin's method, and our own script averages over energy, so counts and shares are approximate.", "A shell's centre is the mean energy of the middle 80% of its filled states, over all its element's atoms, and its marks are the means around their 10% and 90% points. Its count includes its share of the bonds, so a formally empty shell has one too.", "Energies are from the Fermi level, and states are counted down to −12 eV, or −17 for Sc 3d and Al 3p. A shell may have gaps between its marks, so its centre is a mean and needn't be a level. Weight in a distant band can pull a mark far out, and the centre too.", "Densities of states are of both spins, and are converged to about 5%, except beside narrow peaks and in dips. Those at the Fermi level are averaged over about 0.1 eV, so beside a steep edge they take in its tail.", "The rest of the states lies in shells that aren't named, such as most elements' outer s, or in no orbital, as between the atoms. Most metals' empty p shells aren't projected on, so their neighbours' counts and shares take in part of that weight.", "The d shell of Sc is wide enough to take in part of the neighbours' states, so its weight in the filled states and at the Fermi level can be too high.", "These states are calculated without spin–orbit coupling, which would split Au 5d."], "values": {"filled_shells": {"Sc 3d": {"electrons_per_atom": 1.8, "centre_eV": -1.32, "lower_mark_eV": -4.9, "upper_mark_eV": -0.2}, "Au 5d": {"electrons_per_atom": 9.5, "centre_eV": -5.22, "lower_mark_eV": -6.2, "upper_mark_eV": -4.2}, "Al 3p": {"electrons_per_atom": 2.6, "centre_eV": -2.55, "lower_mark_eV": -6.3, "upper_mark_eV": -0.6}}, "states_at_the_fermi_level_per_eV_per_atom": 0.64, "mean_states_per_eV_per_atom_in_ranges_from_the_fermi_level": {"−1.5 to 0 eV": 0.7, "−0.3 to 0 eV": 0.72, "0 to 0.3 eV": 0.58, "0 to 1.5 eV": 0.48}, "shares_at_the_fermi_level_percent": {"Sc 3d": 69, "Al 3p": 15, "Au 5d": 3, "the rest": 14}, "states_at_the_fermi_level_per_eV_per_atom_of_its_element": {"Sc 3d": 1.1, "Au 5d": 0.09, "Al 3p": 0.23}}, "structure": {"cell": {"a": 6.628, "c": 4.364}, "sites": [["Sc", "4g", 0.1666, 0.6666, 0], ["Au", "2b", 0, 0, 0.5], ["Al", "4h", 0.3629, 0.8629, 0.5]], "relaxed_in": "r²SCAN", "starting_structure": "a calculated one from the Alexandria database"}, "ground_state": {"method": "r²SCAN", "program": "our DFT code", "energy_above_hull_meV_per_atom": 57, "magnetic_order": "none"}, "notes_on_the_results": {"notes": ["Within 1.5 eV of the Fermi level the density of states, per eV and atom and averaged over about 0.1 eV, is highest (0.88) at −0.80 eV. It stays above half of that from −1.78 to +0.28 eV, which reaches beyond those 1.5 eV. Within 1.5 eV of the Fermi level it is lowest (0.34) at +0.45 eV."]}, "run_times": {"this_property": ["Our DFT code, r²SCAN single point with density of states (10 atoms, 288 k-points, 1,500-point k-mesh for the density of states): 14 s on 16 vCPUs (AMD EPYC)."]}}